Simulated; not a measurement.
{"series": "A molecule breaks one of a surface atom's bonds (the etchant: HCl; the proton's relay: none; the surface: Si₀.₅Ge₀.₅(100)-(2×1), with one Cl on each dimer atom; the site: 6; the atom's end groups: Cl; the atom's bonds to the solid: 3; the kind of bond: one to the solid)", "what_changes": "the bond", "about": "These values are gathered from the members' own records, and the series may have further members that aren't given here. A pair of members is compared in the methods that have both. The methods disagree on it if two put it in opposite orders, each by more than any stated margin, and it's otherwise too close to tell if one is within that margin. Signs are counted likewise. A percentage is null where the mean size is within the margin. Agreement between methods doesn't show that they're right.", "quantities": [{"quantity": "the barrier from the lowest earlier minimum on the surface to the saddle, in eV", "methods_and_checks": ["Plane-wave PAW DFT on slabs in VASP 6.6.1, with no zero-point terms. A learned potential proposed the structures, r²SCAN+rVV10 converged them, and any other method is a single point on those. Where 17 saddles from the same search were set against experiments, mostly for small molecules on silicon and metals, r²SCAN+rVV10's energy from the gas was off by 0.38 eV on average (70% of their mean size), and too low in 16. Against seven measured activation energies of eliminations from silanes, halodisilanes and germanes in the gas, r²SCAN+rVV10 with zero-point terms was off by 0.18 eV on average (8%), and missed our mark on the changes between like reactions (0.28 eV off, or about 100% of their mean size). On those molecules ωB97M-V (7%) and CCSD(T) (5%) met our marks. The highest step of one atom's removal didn't predict the measured activation energies of eight whole etches of Si and SiO₂, and missed our mark. Three of those, all by halogens or their atoms, had a stage for which no path to a stable product was found, and the other five were off by 0.8 eV on average (about 80%). These checks, and any counts of repeated searches, are from calculations in our DFT code, another code. The quickest 26 of 28 steps that were searched afresh in both codes had the same sort of outcome, though in one a search found only a part of the path. Their r²SCAN+rVV10 barriers and other energies differed by a mean 0.018 eV (under 2%), and by at most 0.05 eV but for two reaction energies (0.13 and 0.28 eV), whose searches probably found different products. The other 2 weren't compared. RPBE has no dispersion term, so can put a state that dispersion binds, as it does a large adsorbed molecule, far too high. The methods' agreement is therefore also counted without it. A value “on a cluster” is a hybrid's on the slab, corrected to the named method on a cluster that is cut from it, and so isn't independent of that hybrid's."], "members": [{"member": "to *GeCl (a dimer bond)", "note": "Its own record lists a doubt.", "r²SCAN+rVV10": 1.69, "HSE06-D3(BJ)": 1.76, "rev-vdW-DF2": 1.54, "RPBE": 2.21, "ωB97M-V on a cluster": 1.89}, {"member": "to *Si (a back bond)", "note": "Its own record lists a doubt.", "r²SCAN+rVV10": 1.63, "HSE06-D3(BJ)": 1.71, "rev-vdW-DF2": 1.47, "RPBE": 2.18, "ωB97M-V on a cluster": 1.82}], "agreement": {"margin": 0.03, "all methods but RPBE and ωB97M-V on a cluster": {"on_each_member's_sign": {"agree": 2, "disagree": 0}, "on_each_pair's_order": {"agree": 1, "disagree": 0}}, "all methods": {"on_each_member's_sign": {"agree": 2, "disagree": 0}, "on_each_pair's_order": {"agree": 0, "disagree": 0, "too_close_to_tell": 1}}, "HSE06-D3(BJ) against r²SCAN+rVV10": {"on_each_member's_sign": {"agree": 2, "disagree": 0}, "on_each_pair's_order": {"agree": 1, "disagree": 0}, "mean_difference": 0.075, "mean_absolute_difference_as_percent_of_the_mean_size": 4.5, "mean_absolute_difference_in_changes_between_members_as_percent_of_their_mean_size": 16.7}, "rev-vdW-DF2 against r²SCAN+rVV10": {"on_each_member's_sign": {"agree": 2, "disagree": 0}, "on_each_pair's_order": {"agree": 1, "disagree": 0}, "mean_difference": -0.155, "mean_absolute_difference_as_percent_of_the_mean_size": 9.3, "mean_absolute_difference_in_changes_between_members_as_percent_of_their_mean_size": 16.7}, "RPBE against r²SCAN+rVV10": {"on_each_member's_sign": {"agree": 2, "disagree": 0}, "on_each_pair's_order": {"agree": 0, "disagree": 0, "too_close_to_tell": 1}, "mean_difference": 0.535, "mean_absolute_difference_as_percent_of_the_mean_size": 32.2, "mean_absolute_difference_in_changes_between_members_as_percent_of_their_mean_size": 50.0}, "ωB97M-V on a cluster against r²SCAN+rVV10": {"on_each_member's_sign": {"agree": 2, "disagree": 0}, "on_each_pair's_order": {"agree": 1, "disagree": 0}, "mean_difference": 0.195, "mean_absolute_difference_as_percent_of_the_mean_size": 11.7, "mean_absolute_difference_in_changes_between_members_as_percent_of_their_mean_size": 16.7}}}, {"quantity": "the largest rise on the whole way from the reactants to the products, any desorption included, in eV", "methods_and_checks": ["Plane-wave PAW DFT on slabs in VASP 6.6.1, with no zero-point terms. A learned potential proposed the structures, r²SCAN+rVV10 converged them, and any other method is a single point on those. Where 17 saddles from the same search were set against experiments, mostly for small molecules on silicon and metals, r²SCAN+rVV10's energy from the gas was off by 0.38 eV on average (70% of their mean size), and too low in 16. Against seven measured activation energies of eliminations from silanes, halodisilanes and germanes in the gas, r²SCAN+rVV10 with zero-point terms was off by 0.18 eV on average (8%), and missed our mark on the changes between like reactions (0.28 eV off, or about 100% of their mean size). On those molecules ωB97M-V (7%) and CCSD(T) (5%) met our marks. The highest step of one atom's removal didn't predict the measured activation energies of eight whole etches of Si and SiO₂, and missed our mark. Three of those, all by halogens or their atoms, had a stage for which no path to a stable product was found, and the other five were off by 0.8 eV on average (about 80%). These checks, and any counts of repeated searches, are from calculations in our DFT code, another code. The quickest 26 of 28 steps that were searched afresh in both codes had the same sort of outcome, though in one a search found only a part of the path. Their r²SCAN+rVV10 barriers and other energies differed by a mean 0.018 eV (under 2%), and by at most 0.05 eV but for two reaction energies (0.13 and 0.28 eV), whose searches probably found different products. The other 2 weren't compared. RPBE has no dispersion term, so can put a state that dispersion binds, as it does a large adsorbed molecule, far too high. The methods' agreement is therefore also counted without it. A value “on a cluster” is a hybrid's on the slab, corrected to the named method on a cluster that is cut from it, and so isn't independent of that hybrid's."], "members": [{"member": "to *GeCl (a dimer bond)", "note": "Its own record lists a doubt.", "r²SCAN+rVV10": 1.69, "HSE06-D3(BJ)": 1.76, "rev-vdW-DF2": 1.54, "RPBE": 2.25, "ωB97M-V on a cluster": 1.89}, {"member": "to *Si (a back bond)", "note": "Its own record lists a doubt.", "r²SCAN+rVV10": 1.63, "HSE06-D3(BJ)": 1.71, "rev-vdW-DF2": 1.47, "RPBE": 2.25, "ωB97M-V on a cluster": 1.82}], "agreement": {"margin": 0.03, "all methods but RPBE and ωB97M-V on a cluster": {"on_each_member's_sign": {"agree": 2, "disagree": 0}, "on_each_pair's_order": {"agree": 1, "disagree": 0}}, "all methods": {"on_each_member's_sign": {"agree": 2, "disagree": 0}, "on_each_pair's_order": {"agree": 0, "disagree": 0, "too_close_to_tell": 1}}, "HSE06-D3(BJ) against r²SCAN+rVV10": {"on_each_member's_sign": {"agree": 2, "disagree": 0}, "on_each_pair's_order": {"agree": 1, "disagree": 0}, "mean_difference": 0.075, "mean_absolute_difference_as_percent_of_the_mean_size": 4.5, "mean_absolute_difference_in_changes_between_members_as_percent_of_their_mean_size": 16.7}, "rev-vdW-DF2 against r²SCAN+rVV10": {"on_each_member's_sign": {"agree": 2, "disagree": 0}, "on_each_pair's_order": {"agree": 1, "disagree": 0}, "mean_difference": -0.155, "mean_absolute_difference_as_percent_of_the_mean_size": 9.3, "mean_absolute_difference_in_changes_between_members_as_percent_of_their_mean_size": 16.7}, "RPBE against r²SCAN+rVV10": {"on_each_member's_sign": {"agree": 2, "disagree": 0}, "on_each_pair's_order": {"agree": 0, "disagree": 0, "too_close_to_tell": 1}, "mean_difference": 0.59, "mean_absolute_difference_as_percent_of_the_mean_size": 35.5, "mean_absolute_difference_in_changes_between_members_as_percent_of_their_mean_size": 100.0}, "ωB97M-V on a cluster against r²SCAN+rVV10": {"on_each_member's_sign": {"agree": 2, "disagree": 0}, "on_each_pair's_order": {"agree": 1, "disagree": 0}, "mean_difference": 0.195, "mean_absolute_difference_as_percent_of_the_mean_size": 11.7, "mean_absolute_difference_in_changes_between_members_as_percent_of_their_mean_size": 16.7}}}, {"quantity": "the saddle's energy from the gas, in eV", "methods_and_checks": ["Plane-wave PAW DFT on slabs in VASP 6.6.1, with no zero-point terms. A learned potential proposed the structures, r²SCAN+rVV10 converged them, and any other method is a single point on those. Where 17 saddles from the same search were set against experiments, mostly for small molecules on silicon and metals, r²SCAN+rVV10's energy from the gas was off by 0.38 eV on average (70% of their mean size), and too low in 16. Against seven measured activation energies of eliminations from silanes, halodisilanes and germanes in the gas, r²SCAN+rVV10 with zero-point terms was off by 0.18 eV on average (8%), and missed our mark on the changes between like reactions (0.28 eV off, or about 100% of their mean size). On those molecules ωB97M-V (7%) and CCSD(T) (5%) met our marks. The highest step of one atom's removal didn't predict the measured activation energies of eight whole etches of Si and SiO₂, and missed our mark. Three of those, all by halogens or their atoms, had a stage for which no path to a stable product was found, and the other five were off by 0.8 eV on average (about 80%). These checks, and any counts of repeated searches, are from calculations in our DFT code, another code. The quickest 26 of 28 steps that were searched afresh in both codes had the same sort of outcome, though in one a search found only a part of the path. Their r²SCAN+rVV10 barriers and other energies differed by a mean 0.018 eV (under 2%), and by at most 0.05 eV but for two reaction energies (0.13 and 0.28 eV), whose searches probably found different products. The other 2 weren't compared. RPBE has no dispersion term, so can put a state that dispersion binds, as it does a large adsorbed molecule, far too high. The methods' agreement is therefore also counted without it. A value “on a cluster” is a hybrid's on the slab, corrected to the named method on a cluster that is cut from it, and so isn't independent of that hybrid's."], "members": [{"member": "to *GeCl (a dimer bond)", "note": "Its own record lists a doubt.", "r²SCAN+rVV10": 1.52, "HSE06-D3(BJ)": 1.58, "rev-vdW-DF2": 1.38, "RPBE": 2.25, "ωB97M-V on a cluster": 1.73}, {"member": "to *Si (a back bond)", "note": "Its own record lists a doubt.", "r²SCAN+rVV10": 1.46, "HSE06-D3(BJ)": 1.54, "rev-vdW-DF2": 1.32, "RPBE": 2.25, "ωB97M-V on a cluster": 1.66}], "agreement": {"margin": 0.03, "all methods but RPBE and ωB97M-V on a cluster": {"on_each_member's_sign": {"agree": 2, "disagree": 0}, "on_each_pair's_order": {"agree": 1, "disagree": 0}}, "all methods": {"on_each_member's_sign": {"agree": 2, "disagree": 0}, "on_each_pair's_order": {"agree": 0, "disagree": 0, "too_close_to_tell": 1}}, "HSE06-D3(BJ) against r²SCAN+rVV10": {"on_each_member's_sign": {"agree": 2, "disagree": 0}, "on_each_pair's_order": {"agree": 1, "disagree": 0}, "mean_difference": 0.07, "mean_absolute_difference_as_percent_of_the_mean_size": 4.7, "mean_absolute_difference_in_changes_between_members_as_percent_of_their_mean_size": 33.3}, "rev-vdW-DF2 against r²SCAN+rVV10": {"on_each_member's_sign": {"agree": 2, "disagree": 0}, "on_each_pair's_order": {"agree": 1, "disagree": 0}, "mean_difference": -0.14, "mean_absolute_difference_as_percent_of_the_mean_size": 9.4, "mean_absolute_difference_in_changes_between_members_as_percent_of_their_mean_size": 0.0}, "RPBE against r²SCAN+rVV10": {"on_each_member's_sign": {"agree": 2, "disagree": 0}, "on_each_pair's_order": {"agree": 0, "disagree": 0, "too_close_to_tell": 1}, "mean_difference": 0.76, "mean_absolute_difference_as_percent_of_the_mean_size": 51.0, "mean_absolute_difference_in_changes_between_members_as_percent_of_their_mean_size": 100.0}, "ωB97M-V on a cluster against r²SCAN+rVV10": {"on_each_member's_sign": {"agree": 2, "disagree": 0}, "on_each_pair's_order": {"agree": 1, "disagree": 0}, "mean_difference": 0.205, "mean_absolute_difference_as_percent_of_the_mean_size": 13.8, "mean_absolute_difference_in_changes_between_members_as_percent_of_their_mean_size": 16.7}}}, {"quantity": "the adsorption energy, in eV", "methods_and_checks": ["Plane-wave PAW DFT on slabs in VASP 6.6.1, with no zero-point terms. A learned potential proposed the structures, r²SCAN+rVV10 converged them, and any other method is a single point on those. Where 17 saddles from the same search were set against experiments, mostly for small molecules on silicon and metals, r²SCAN+rVV10's energy from the gas was off by 0.38 eV on average (70% of their mean size), and too low in 16. Against seven measured activation energies of eliminations from silanes, halodisilanes and germanes in the gas, r²SCAN+rVV10 with zero-point terms was off by 0.18 eV on average (8%), and missed our mark on the changes between like reactions (0.28 eV off, or about 100% of their mean size). On those molecules ωB97M-V (7%) and CCSD(T) (5%) met our marks. The highest step of one atom's removal didn't predict the measured activation energies of eight whole etches of Si and SiO₂, and missed our mark. Three of those, all by halogens or their atoms, had a stage for which no path to a stable product was found, and the other five were off by 0.8 eV on average (about 80%). These checks, and any counts of repeated searches, are from calculations in our DFT code, another code. The quickest 26 of 28 steps that were searched afresh in both codes had the same sort of outcome, though in one a search found only a part of the path. Their r²SCAN+rVV10 barriers and other energies differed by a mean 0.018 eV (under 2%), and by at most 0.05 eV but for two reaction energies (0.13 and 0.28 eV), whose searches probably found different products. The other 2 weren't compared. RPBE has no dispersion term, so can put a state that dispersion binds, as it does a large adsorbed molecule, far too high. The methods' agreement is therefore also counted without it. A value “on a cluster” is a hybrid's on the slab, corrected to the named method on a cluster that is cut from it, and so isn't independent of that hybrid's."], "members": [{"member": "to *GeCl (a dimer bond)", "note": "Its own record lists a doubt.", "r²SCAN+rVV10": -0.17, "HSE06-D3(BJ)": -0.18, "rev-vdW-DF2": -0.16, "RPBE": 0.04, "ωB97M-V on a cluster": -0.16}, {"member": "to *Si (a back bond)", "note": "Its own record lists a doubt.", "r²SCAN+rVV10": -0.17, "HSE06-D3(BJ)": -0.17, "rev-vdW-DF2": -0.15, "RPBE": 0.06, "ωB97M-V on a cluster": -0.16}], "agreement": {"margin": 0.03, "all methods but RPBE and ωB97M-V on a cluster": {"on_each_member's_sign": {"agree": 2, "disagree": 0}, "on_each_pair's_order": {"agree": 0, "disagree": 0, "too_close_to_tell": 1}}, "all methods": {"on_each_member's_sign": {"agree": 0, "disagree": 2}, "on_each_pair's_order": {"agree": 0, "disagree": 0, "too_close_to_tell": 1}}, "HSE06-D3(BJ) against r²SCAN+rVV10": {"on_each_member's_sign": {"agree": 2, "disagree": 0}, "on_each_pair's_order": {"agree": 0, "disagree": 0, "too_close_to_tell": 1}, "mean_difference": -0.005, "mean_absolute_difference_as_percent_of_the_mean_size": 2.9, "mean_absolute_difference_in_changes_between_members_as_percent_of_their_mean_size": null}, "rev-vdW-DF2 against r²SCAN+rVV10": {"on_each_member's_sign": {"agree": 2, "disagree": 0}, "on_each_pair's_order": {"agree": 0, "disagree": 0, "too_close_to_tell": 1}, "mean_difference": 0.015, "mean_absolute_difference_as_percent_of_the_mean_size": 8.8, "mean_absolute_difference_in_changes_between_members_as_percent_of_their_mean_size": null}, "RPBE against r²SCAN+rVV10": {"on_each_member's_sign": {"agree": 0, "disagree": 2}, "on_each_pair's_order": {"agree": 0, "disagree": 0, "too_close_to_tell": 1}, "mean_difference": 0.22, "mean_absolute_difference_as_percent_of_the_mean_size": 129.4, "mean_absolute_difference_in_changes_between_members_as_percent_of_their_mean_size": null}, "ωB97M-V on a cluster against r²SCAN+rVV10": {"on_each_member's_sign": {"agree": 2, "disagree": 0}, "on_each_pair's_order": {"agree": 0, "disagree": 0, "too_close_to_tell": 1}, "mean_difference": 0.01, "mean_absolute_difference_as_percent_of_the_mean_size": 5.9, "mean_absolute_difference_in_changes_between_members_as_percent_of_their_mean_size": null}}}, {"quantity": "the reaction energy, in eV", "methods_and_checks": ["Plane-wave PAW DFT on slabs in VASP 6.6.1, with no zero-point terms. A learned potential proposed the structures, r²SCAN+rVV10 converged them, and any other method is a single point on those. Where 17 saddles from the same search were set against experiments, mostly for small molecules on silicon and metals, r²SCAN+rVV10's energy from the gas was off by 0.38 eV on average (70% of their mean size), and too low in 16. Against seven measured activation energies of eliminations from silanes, halodisilanes and germanes in the gas, r²SCAN+rVV10 with zero-point terms was off by 0.18 eV on average (8%), and missed our mark on the changes between like reactions (0.28 eV off, or about 100% of their mean size). On those molecules ωB97M-V (7%) and CCSD(T) (5%) met our marks. The highest step of one atom's removal didn't predict the measured activation energies of eight whole etches of Si and SiO₂, and missed our mark. Three of those, all by halogens or their atoms, had a stage for which no path to a stable product was found, and the other five were off by 0.8 eV on average (about 80%). These checks, and any counts of repeated searches, are from calculations in our DFT code, another code. The quickest 26 of 28 steps that were searched afresh in both codes had the same sort of outcome, though in one a search found only a part of the path. Their r²SCAN+rVV10 barriers and other energies differed by a mean 0.018 eV (under 2%), and by at most 0.05 eV but for two reaction energies (0.13 and 0.28 eV), whose searches probably found different products. The other 2 weren't compared. RPBE has no dispersion term, so can put a state that dispersion binds, as it does a large adsorbed molecule, far too high. The methods' agreement is therefore also counted without it. A value “on a cluster” is a hybrid's on the slab, corrected to the named method on a cluster that is cut from it, and so isn't independent of that hybrid's."], "members": [{"member": "to *GeCl (a dimer bond)", "note": "Its own record lists a doubt. It's to the lowest product found. The path's own is -0.11 eV in r²SCAN+rVV10. ", "r²SCAN+rVV10": -0.48, "HSE06-D3(BJ)": -0.46, "rev-vdW-DF2": -0.43, "RPBE": 0.51}, {"member": "to *Si (a back bond)", "note": "Its own record lists a doubt.", "r²SCAN+rVV10": -0.08, "HSE06-D3(BJ)": 0.02, "rev-vdW-DF2": -0.08, "RPBE": 0.72, "ωB97M-V on a cluster": -0.11}], "agreement": {"margin": 0.03, "all methods but RPBE and ωB97M-V on a cluster": {"on_each_member's_sign": {"agree": 1, "disagree": 0, "too_close_to_tell": 1}, "on_each_pair's_order": {"agree": 1, "disagree": 0}}, "all methods": {"on_each_member's_sign": {"agree": 0, "disagree": 2}, "on_each_pair's_order": {"agree": 1, "disagree": 0}}, "HSE06-D3(BJ) against r²SCAN+rVV10": {"on_each_member's_sign": {"agree": 1, "disagree": 0, "too_close_to_tell": 1}, "on_each_pair's_order": {"agree": 1, "disagree": 0}, "mean_difference": 0.06, "mean_absolute_difference_as_percent_of_the_mean_size": 21.4, "mean_absolute_difference_in_changes_between_members_as_percent_of_their_mean_size": 20.0}, "rev-vdW-DF2 against r²SCAN+rVV10": {"on_each_member's_sign": {"agree": 2, "disagree": 0}, "on_each_pair's_order": {"agree": 1, "disagree": 0}, "mean_difference": 0.025, "mean_absolute_difference_as_percent_of_the_mean_size": 8.9, "mean_absolute_difference_in_changes_between_members_as_percent_of_their_mean_size": 12.5}, "RPBE against r²SCAN+rVV10": {"on_each_member's_sign": {"agree": 0, "disagree": 2}, "on_each_pair's_order": {"agree": 1, "disagree": 0}, "mean_difference": 0.895, "mean_absolute_difference_as_percent_of_the_mean_size": 319.6, "mean_absolute_difference_in_changes_between_members_as_percent_of_their_mean_size": 47.5}}}]}